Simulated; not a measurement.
{"formula": "ScFe2", "space_group": "P6_3/mmc", "property": "plasma frequency and Fermi velocity", "method": {"name": "r²SCAN", "program": "The DFT code and BoltzTraP2 26.3.1", "known_error": "In our tests on 28 metals, its plasma frequencies missed the measured ones by 13% in the median and were mostly too high, most of all in the magnets Fe and FeSn, at 1.7 and 2.6 times the measured."}, "notes": ["BoltzTraP2 interpolated the bands from 4437 irreducible k-points. The sums over the Fermi surface are at 300 K, without spin–orbit coupling. The plasma frequency is Drude's, unscreened. All electrons are taken to have one mean free path λ, which isn't calculated. Correlations that make electrons heavier are left out.", "These are the figures of the magnetic order that is given, and can change much with that order.", "The remaining notes are on the crystal's structure and ground state.", "r²SCAN puts the magnetic metals Cr, Fe and Co too low in energy beside many of their compounds, so one that has been made can seem unstable, most of all where that element is among its competing phases.", "r²SCAN can give a metal moments that are too large, or that the real one lacks, and can choose the wrong order."], "values": {"plasma_frequency_eV": 2.86, "rms_fermi_velocity_1e5_m_per_s": 2.49, "resistivity_times_mean_free_path_1e-16_ohm_m2": 18.2, "lowest_plasma_frequency_eV": 2.63, "highest_plasma_frequency_eV": 2.96, "resistivity_times_mean_free_path_along_best_axis_1e-16_ohm_m2": 17.5, "resistivity_times_mean_free_path_along_worst_axis_1e-16_ohm_m2": 19.9, "spin_polarisation_of_current_percent": 35}, "structure": {"cell": {"a": 4.989, "c": 8.134}, "sites": [["Sc", "4f", "1/3", "2/3", 0.0631], ["Fe", "2a", 0, 0, 0], ["Fe", "6h", 0.8331, 0.6662, 0.25]], "relaxed_in": "r²SCAN", "starting_structure": "a calculated one from the Materials Project"}, "ground_state": {"method": "r²SCAN", "program": "dft", "energy_above_hull_meV_per_atom": 18, "magnetic_order": "ferrimagnetic"}, "notes_on_the_results": {"notes": ["The plasma frequency is 2.96 eV in the ab plane and 2.63 along c, with a root mean square of 2.86.", "The resistivity times λ is 17.5 × 10⁻¹⁶ Ω m² in the ab plane and 19.9 along c, with a harmonic mean of 18.2.", "The mean plasma frequency is 2.34 eV for the majority spin and 1.63 eV for the minority spin, which add in squares. In these sums the two spins have 0.16 and 0.57 states per eV and atom, with root-mean-square velocities of 4.33 and 1.62 × 10⁵ m/s. With one relaxation time, the current's spin polarisation is 35%, in favour of the majority spin.", "The remaining notes are on the crystal's structure and ground state.", "The crystal lies 18 meV per atom above another structure of this formula, a measured one (COD 1523284) in space group Fd-3m."]}, "run_times": {"this_property": ["r²SCAN single point with band energies, 25 runs (12 atoms, 600 k-points, spin-polarised): from 18 s (bands at 105 k-points) to 47 s (bands at 403 k-points) on 16 vCPUs (AMD EPYC), summing to 14 min.", "BoltzTraP2, band interpolation and Boltzmann transport, 5 runs (12 atoms, 18 bands): from 7 s (56 irreducible k-points) to 44 s (1,596 irreducible k-points) on 4 vCPUs (Intel Xeon), summing to 80 s.", "BoltzTraP2, band interpolation and Boltzmann transport (12 atoms, 18 bands, 4,437 irreducible k-points): 3.0 min on 32 vCPUs (Intel Xeon).", "Together these used 5.4 vCPU-hours."]}}